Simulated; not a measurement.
{"series": "A free film of antipolar orthorhombic (Pbca) HfO2 with (210) faces, 8 layers of cations thick, at its crystal's own lattice, with n × (H2O taken up) on each face of the cell", "what_changes": "the number n", "about": "These values are gathered from the members' own records, and the series may have further members that aren't given here. A pair of members is compared in the methods that have both. The methods disagree on it if two put it in opposite orders, each by more than any stated margin, and it's otherwise too close to tell if one is within that margin. Signs are counted likewise. A percentage is null where the mean size is within the margin. Agreement between methods doesn't show that they're right.", "quantities": [{"quantity": "the mean surface energy of its two faces, against free H2O at 0 K, in J/m²", "methods_and_checks": ["Single points, in VASP unless another code is named, on r²SCAN+rVV10 structures that the learned potential PET-MAD searched, at 0 K with static nuclei. One-shot HSE06 is HSE06's energy and levels on r²SCAN+rVV10's orbitals, without self-consistency. r²SCAN+rVV10's adsorption energies of water, with no vibrations, against 10 heats measured on oxides' powders: 39% off on average (our mark is 25%), and 10 are too large in size; the changes between them are 59% off (mark 50%), and 26 of 33 go the right way. This missed our marks. r²SCAN+rVV10's adsorption energies of water and ammonia, with no vibrations, against 6 from thermal desorption off single faces of TiO2 and MgO: 24% off on average (our mark is 25%), and 5 are too large in size; the changes between them are 40% off (mark 50%), and 6 of 6 go the right way. This met our marks. r²SCAN+rVV10's surface energies with water, against 7 measured on powders: 62% off on average (our mark is 25%), and 0 are too large in size; the changes between them are 92% off (mark 50%), and 13 of 17 go the right way. This missed our marks. A search with twice the effort, from another seed, found a lower form, by over 0.02 J/m², in 3 of 34 films with an ending or moved ions that keep their phase. The largest gain was 0.09 J/m², or 8% of their mean surface energy. The records give the forms so found, but a film with no such start may have missed as much."], "members": [{"member": "n = 3", "r²SCAN+rVV10": 0.685, "r²SCAN": 0.513, "PBEsol": 0.475, "LDA": 0.467, "one-shot HSE06": 0.466}, {"member": "n = 6", "r²SCAN+rVV10": -0.287, "r²SCAN": -0.341, "PBEsol": -0.404, "LDA": -0.724, "one-shot HSE06": -0.229}], "agreement": {"margin": 0.02, "all methods": {"on_each_member's_sign": {"agree": 2, "disagree": 0}, "on_each_pair's_order": {"agree": 1, "disagree": 0}}, "r²SCAN against r²SCAN+rVV10": {"on_each_member's_sign": {"agree": 2, "disagree": 0}, "on_each_pair's_order": {"agree": 1, "disagree": 0}, "mean_difference": -0.113, "mean_absolute_difference_as_percent_of_the_mean_size": 23.3, "mean_absolute_difference_in_changes_between_members_as_percent_of_their_mean_size": 12.1}, "PBEsol against r²SCAN+rVV10": {"on_each_member's_sign": {"agree": 2, "disagree": 0}, "on_each_pair's_order": {"agree": 1, "disagree": 0}, "mean_difference": -0.164, "mean_absolute_difference_as_percent_of_the_mean_size": 33.6, "mean_absolute_difference_in_changes_between_members_as_percent_of_their_mean_size": 9.6}, "LDA against r²SCAN+rVV10": {"on_each_member's_sign": {"agree": 2, "disagree": 0}, "on_each_pair's_order": {"agree": 1, "disagree": 0}, "mean_difference": -0.328, "mean_absolute_difference_as_percent_of_the_mean_size": 67.4, "mean_absolute_difference_in_changes_between_members_as_percent_of_their_mean_size": 22.5}, "one-shot HSE06 against r²SCAN+rVV10": {"on_each_member's_sign": {"agree": 2, "disagree": 0}, "on_each_pair's_order": {"agree": 1, "disagree": 0}, "mean_difference": -0.0805, "mean_absolute_difference_as_percent_of_the_mean_size": 28.5, "mean_absolute_difference_in_changes_between_members_as_percent_of_their_mean_size": 28.5}}}, {"quantity": "the film's energy over the compound's usual crystal, against free H2O at 0 K, in meV per cation", "methods_and_checks": ["Single points, in VASP unless another code is named, on r²SCAN+rVV10 structures that the learned potential PET-MAD searched, at 0 K with static nuclei. One-shot HSE06 is HSE06's energy and levels on r²SCAN+rVV10's orbitals, without self-consistency. r²SCAN+rVV10's adsorption energies of water, with no vibrations, against 10 heats measured on oxides' powders: 39% off on average (our mark is 25%), and 10 are too large in size; the changes between them are 59% off (mark 50%), and 26 of 33 go the right way. This missed our marks. r²SCAN+rVV10's adsorption energies of water and ammonia, with no vibrations, against 6 from thermal desorption off single faces of TiO2 and MgO: 24% off on average (our mark is 25%), and 5 are too large in size; the changes between them are 40% off (mark 50%), and 6 of 6 go the right way. This met our marks. r²SCAN+rVV10's surface energies with water, against 7 measured on powders: 62% off on average (our mark is 25%), and 0 are too large in size; the changes between them are 92% off (mark 50%), and 13 of 17 go the right way. This missed our marks. A search with twice the effort, from another seed, found a lower form, by over 0.02 J/m², in 3 of 34 films with an ending or moved ions that keep their phase. The largest gain was 0.09 J/m², or 8% of their mean surface energy. The records give the forms so found, but a film with no such start may have missed as much."], "members": [{"member": "n = 3", "r²SCAN+rVV10": 218.3, "r²SCAN": 189.7, "PBEsol": 177.2, "LDA": 161.4, "one-shot HSE06": 189.3}, {"member": "n = 6", "r²SCAN+rVV10": -57.5, "r²SCAN": -52.8, "PBEsol": -72.4, "LDA": -176.6, "one-shot HSE06": -8.1}], "agreement": {"margin": 3.0, "all methods": {"on_each_member's_sign": {"agree": 2, "disagree": 0}, "on_each_pair's_order": {"agree": 1, "disagree": 0}}, "r²SCAN against r²SCAN+rVV10": {"on_each_member's_sign": {"agree": 2, "disagree": 0}, "on_each_pair's_order": {"agree": 1, "disagree": 0}, "mean_difference": -12.0, "mean_absolute_difference_as_percent_of_the_mean_size": 12.1, "mean_absolute_difference_in_changes_between_members_as_percent_of_their_mean_size": 12.1}, "PBEsol against r²SCAN+rVV10": {"on_each_member's_sign": {"agree": 2, "disagree": 0}, "on_each_pair's_order": {"agree": 1, "disagree": 0}, "mean_difference": -28.0, "mean_absolute_difference_as_percent_of_the_mean_size": 20.3, "mean_absolute_difference_in_changes_between_members_as_percent_of_their_mean_size": 9.5}, "LDA against r²SCAN+rVV10": {"on_each_member's_sign": {"agree": 2, "disagree": 0}, "on_each_pair's_order": {"agree": 1, "disagree": 0}, "mean_difference": -88.0, "mean_absolute_difference_as_percent_of_the_mean_size": 63.8, "mean_absolute_difference_in_changes_between_members_as_percent_of_their_mean_size": 22.6}, "one-shot HSE06 against r²SCAN+rVV10": {"on_each_member's_sign": {"agree": 2, "disagree": 0}, "on_each_pair's_order": {"agree": 1, "disagree": 0}, "mean_difference": 10.2, "mean_absolute_difference_as_percent_of_the_mean_size": 28.4, "mean_absolute_difference_in_changes_between_members_as_percent_of_their_mean_size": 28.4}}}, {"quantity": "the film's gap, in eV", "methods_and_checks": ["Single points, in VASP unless another code is named, on r²SCAN+rVV10 structures that the learned potential PET-MAD searched, at 0 K with static nuclei. One-shot HSE06 is HSE06's energy and levels on r²SCAN+rVV10's orbitals, without self-consistency. The crystals' ionisation energies in HSE06, one-shot or self-consistent, against 9 from photoemission on oxides and GaN: 7% off on average (our mark is 10%), and 3 are too large in size; the changes between them are 71% off (mark 50%), and 24 of 27 go the right way. This missed our marks. A search with twice the effort, from another seed, found a lower form, by over 0.02 J/m², in 3 of 34 films with an ending or moved ions that keep their phase. The largest gain was 0.09 J/m², or 8% of their mean surface energy. The records give the forms so found, but a film with no such start may have missed as much. With hydrogen on the faces, the levels depend on which of several nearly tied arrangements is lowest. In 33 of our first 94 watered films with several forms, those within 0.1 eV of each other differed by over 0.5 eV in the vacuum's step, and by up to 1.9 eV, or 30% of an ionisation energy. One-shot gaps are wider than self-consistent ones by 10% in TiO2, 32% in CeO2, and within 5% of them in our other compounds that had both."], "members": [{"member": "n = 3", "r²SCAN+rVV10": 4.51, "one-shot HSE06": 5.76}, {"member": "n = 6", "r²SCAN+rVV10": 4.98, "one-shot HSE06": 6.25}], "agreement": {"margin": 0.05, "one-shot HSE06 against r²SCAN+rVV10": {"on_each_member's_sign": {"agree": 2, "disagree": 0}, "on_each_pair's_order": {"agree": 1, "disagree": 0}, "mean_difference": 1.26, "mean_absolute_difference_as_percent_of_the_mean_size": 26.6, "mean_absolute_difference_in_changes_between_members_as_percent_of_their_mean_size": 4.3}}}, {"quantity": "the crystal's ionisation energy through the film's faces, as their mean, in eV", "methods_and_checks": ["Single points, in VASP unless another code is named, on r²SCAN+rVV10 structures that the learned potential PET-MAD searched, at 0 K with static nuclei. One-shot HSE06 is HSE06's energy and levels on r²SCAN+rVV10's orbitals, without self-consistency. The crystals' ionisation energies in HSE06, one-shot or self-consistent, against 9 from photoemission on oxides and GaN: 7% off on average (our mark is 10%), and 3 are too large in size; the changes between them are 71% off (mark 50%), and 24 of 27 go the right way. This missed our marks. A search with twice the effort, from another seed, found a lower form, by over 0.02 J/m², in 3 of 34 films with an ending or moved ions that keep their phase. The largest gain was 0.09 J/m², or 8% of their mean surface energy. The records give the forms so found, but a film with no such start may have missed as much. With hydrogen on the faces, the levels depend on which of several nearly tied arrangements is lowest. In 33 of our first 94 watered films with several forms, those within 0.1 eV of each other differed by over 0.5 eV in the vacuum's step, and by up to 1.9 eV, or 30% of an ionisation energy. One-shot gaps are wider than self-consistent ones by 10% in TiO2, 32% in CeO2, and within 5% of them in our other compounds that had both."], "members": [{"member": "n = 3", "r²SCAN+rVV10": 6.76, "one-shot HSE06": 7.51}, {"member": "n = 6", "r²SCAN+rVV10": 6.38, "one-shot HSE06": 7.14}], "agreement": {"margin": 0.05, "one-shot HSE06 against r²SCAN+rVV10": {"on_each_member's_sign": {"agree": 2, "disagree": 0}, "on_each_pair's_order": {"agree": 1, "disagree": 0}, "mean_difference": 0.755, "mean_absolute_difference_as_percent_of_the_mean_size": 11.5, "mean_absolute_difference_in_changes_between_members_as_percent_of_their_mean_size": 2.6}}}, {"quantity": "the energy of the change from the bare film, against free H2O at 0 K, in eV for each (H2O taken up)", "methods_and_checks": ["Single points, in VASP unless another code is named, on r²SCAN+rVV10 structures that the learned potential PET-MAD searched, at 0 K with static nuclei. One-shot HSE06 is HSE06's energy and levels on r²SCAN+rVV10's orbitals, without self-consistency. r²SCAN+rVV10's adsorption energies of water, with no vibrations, against 10 heats measured on oxides' powders: 39% off on average (our mark is 25%), and 10 are too large in size; the changes between them are 59% off (mark 50%), and 26 of 33 go the right way. This missed our marks. r²SCAN+rVV10's adsorption energies of water and ammonia, with no vibrations, against 6 from thermal desorption off single faces of TiO2 and MgO: 24% off on average (our mark is 25%), and 5 are too large in size; the changes between them are 40% off (mark 50%), and 6 of 6 go the right way. This met our marks. r²SCAN+rVV10's surface energies with water, against 7 measured on powders: 62% off on average (our mark is 25%), and 0 are too large in size; the changes between them are 92% off (mark 50%), and 13 of 17 go the right way. This missed our marks. A search with twice the effort, from another seed, found a lower form, by over 0.02 J/m², in 3 of 34 films with an ending or moved ions that keep their phase. The largest gain was 0.09 J/m², or 8% of their mean surface energy. The records give the forms so found, but a film with no such start may have missed as much."], "members": [{"member": "n = 3", "r²SCAN+rVV10": -2.084, "r²SCAN": -1.955, "PBEsol": -1.798, "LDA": -2.107, "one-shot HSE06": -1.792}, {"member": "n = 6", "r²SCAN+rVV10": -1.778, "r²SCAN": -1.624, "PBEsol": -1.565, "LDA": -1.955, "one-shot HSE06": -1.422}], "agreement": {"margin": 0.03, "all methods": {"on_each_member's_sign": {"agree": 2, "disagree": 0}, "on_each_pair's_order": {"agree": 1, "disagree": 0}}, "r²SCAN against r²SCAN+rVV10": {"on_each_member's_sign": {"agree": 2, "disagree": 0}, "on_each_pair's_order": {"agree": 1, "disagree": 0}, "mean_difference": 0.141, "mean_absolute_difference_as_percent_of_the_mean_size": 7.3, "mean_absolute_difference_in_changes_between_members_as_percent_of_their_mean_size": 8.2}, "PBEsol against r²SCAN+rVV10": {"on_each_member's_sign": {"agree": 2, "disagree": 0}, "on_each_pair's_order": {"agree": 1, "disagree": 0}, "mean_difference": 0.25, "mean_absolute_difference_as_percent_of_the_mean_size": 12.9, "mean_absolute_difference_in_changes_between_members_as_percent_of_their_mean_size": 23.9}, "LDA against r²SCAN+rVV10": {"on_each_member's_sign": {"agree": 2, "disagree": 0}, "on_each_pair's_order": {"agree": 1, "disagree": 0}, "mean_difference": -0.1, "mean_absolute_difference_as_percent_of_the_mean_size": 5.2, "mean_absolute_difference_in_changes_between_members_as_percent_of_their_mean_size": 50.3}, "one-shot HSE06 against r²SCAN+rVV10": {"on_each_member's_sign": {"agree": 2, "disagree": 0}, "on_each_pair's_order": {"agree": 1, "disagree": 0}, "mean_difference": 0.324, "mean_absolute_difference_as_percent_of_the_mean_size": 16.8, "mean_absolute_difference_in_changes_between_members_as_percent_of_their_mean_size": 20.9}}}, {"quantity": "the mean surface stress, in N/m", "methods_and_checks": ["Single points, in VASP unless another code is named, on r²SCAN+rVV10 structures that the learned potential PET-MAD searched, at 0 K with static nuclei. One-shot HSE06 is HSE06's energy and levels on r²SCAN+rVV10's orbitals, without self-consistency. It hasn't been checked against measurements. A search with twice the effort, from another seed, found a lower form, by over 0.02 J/m², in 3 of 34 films with an ending or moved ions that keep their phase. The largest gain was 0.09 J/m², or 8% of their mean surface energy. The records give the forms so found, but a film with no such start may have missed as much."], "members": [{"member": "n = 3", "r²SCAN+rVV10": -0.41}, {"member": "n = 6", "r²SCAN+rVV10": -0.26}]}]}